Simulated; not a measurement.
{"formula": "AlPSe3", "space_group": "C2/m", "property": "effective masses", "method": {"name": "r²SCAN+rVV10 without spin–orbit coupling or phonons, as the bare bands' conductivity masses, averaged over each edge's carriers at 300 K", "program": "The DFT code and BoltzTraP2 26.3.1", "known_error": "In our tests against HSE06 with spin–orbit coupling, r²SCAN's mean masses were 8% off for the electrons of 12 semiconductors and 13% off for the holes of nine, which were mostly too light."}, "notes": ["A carrier's mass is the harmonic mean over directions.", "The distance to the next band is the least at one k-point, among the states within 0.1 eV of the edge.", "Values are capped at 50 mₑ. A heavier mass is only rough, and the interpolation's noise can make it far too light.", "Coordinates of k are in the reciprocal axes of the conventional cell."], "caution": "The crystal's structure or ground state is in some doubt; see the notes after the results.", "values": {"electron_mass_mₑ": 0.32, "electron_masses_by_direction_mₑ": {"along b": 0.13, "at 6° from the normal to the bc plane": 0.74, "at 6° from c": 6.3}, "electron_density_of_states_mass_mₑ": 0.98, "effective_density_of_conduction_states_at_300_K_per_cm3": 2.4e+19, "conduction_bottom_at": "zone-boundary point k = (1, 0, −0.5)", "distance_to_the_next_conduction_band_eV": 0.21, "hole_mass_mₑ": 0.6, "hole_masses_by_direction_mₑ": {"along b": 0.2, "at 12° from a": "over 50", "at 12° from the normal to the ab plane": "over 50"}, "hole_density_of_states_mass_mₑ": 4.1, "effective_density_of_valence_states_at_300_K_per_cm3": 2.1e+20, "valence_top_at": "zone-boundary point k = (1, 0, −0.5)", "distance_to_the_next_valence_band_eV": 0.1}, "structure": {"cell": {"a": 17.041, "b": 3.461, "c": 10.063, "beta": 119.92}, "sites": [["Al", "4i", 0.1631, 0, 0.411], ["P", "4i", 0.4497, 0, 0.2476], ["Se", "4i", 0.1364, 0, 0.9165], ["Se", "4i", 0.299, 0, 0.3894], ["Se", "4i", 0.4281, 0, 0.7921]], "relaxed_in": "r²SCAN+rVV10", "starting_structure": "a calculated one from the Alexandria database"}, "ground_state": {"method": "r²SCAN+rVV10", "program": "dft", "energy_above_hull_meV_per_atom": 107, "magnetic_order": "none"}, "notes_on_the_results": {"notes": ["Holes, whose edge lies at the zone-boundary point k = (1, 0, −0.5): 0.20 mₑ along b, 71 at 12° from a and over 290 at 12° from the normal to the ab plane, with a harmonic mean of 0.60. Their density-of-states mass, with all bands and valleys, is 4.10 mₑ. At the edge's own wavevector, the next band lies 0.20 eV lower. Among the states within 0.1 eV of the edge, that vertical distance falls to about 0.10 eV.", "The remaining notes are on the crystal's structure and ground state.", "At its size, the gap in r²SCAN+rVV10 is typically 20 to 40% too narrow, by our tests, and can be under half the real one."]}, "run_times": {"this_property": ["r²SCAN+rVV10 single point with band energies, 6 runs (10 atoms, 108 k-points): from 9 s (bands at 62 k-points) to 21 s (bands at 320 k-points) on 16 vCPUs (AMD EPYC), summing to 82 s.", "r²SCAN+rVV10 single point with band energies (10 atoms, 108 k-points, bands at 2 k-points): 12 s on 4 vCPUs (AMD EPYC).", "BoltzTraP2, band interpolation and Boltzmann transport (10 atoms, 5 bands, 620 irreducible k-points): 25 s on 4 vCPUs (Intel Xeon).", "Together these used 24 vCPU-minutes."]}}